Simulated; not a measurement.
{"formula": "MgNi4Ag", "space_group": "F-43m", "property": "optical response and colour of a metal", "method": {"name": "r²SCAN", "program": "our DFT code", "known_error": "In our tests on 21 metals, its reflectance near 633 nm missed the measured one by 4 percentage points in the median, but by 19 to 28 in copper, TiN and AuAl₂, and in an earlier test by 38 in VN."}, "notes": ["The spectrum is that of independent particles, without local fields or spin–orbit coupling. The free electrons' damping isn't calculated, but taken as 0.1 eV. The transitions between bands are smeared by 0.1 eV, and their lifetimes, which would smooth peaks and dips, are left out.", "A reflectance is a flat surface's at normal incidence, and the colour is that of its mirror reflection in daylight. They and ε are means over polarisations. The film is free-standing and has that mean ε, and the sunlight is AM1.5G. The sphere is far smaller than the wavelength, and a value for a range is a mean over photon energy.", "These are the figures of the magnetic order that is given, and can change much with that order. The plasma energy and colour can be far off if the moments are false.", "The lowest plasmon is taken as the first energy at which ε₁ rises through zero with an ε₂ under 2, or under 5 if that zero is sharp."], "caution": "The crystal's structure or ground state is in some doubt; see the notes after the results.", "structure": {"cell": {"a": 6.733}, "sites": [["Mg", "4a", 0, 0, 0], ["Ni", "16e", 0.6251, 0.6251, 0.6251], ["Ag", "4c", 0.25, 0.25, 0.25]], "relaxed_in": "r²SCAN", "starting_structure": "a calculated one from the Alexandria database"}, "values": {"unscreened_plasma_energy_of_free_electrons_eV": 4.45, "lowest_plasmon_eV": null, "interband_onset_eV": null, "reflectance_percent": {"450 nm": 54, "550 nm": 59, "633 nm": 64, "650 nm": 64}, "permittivity_at_633_nm": {"ε1": -9.3, "ε2": 18}, "interband_ε2": {"0.5 eV": 136, "0.75 eV": 62, "1 eV": 39, "1.25 eV": 29, "1.5 eV": 19, "2 eV": 17, "3 eV": 11, "5 eV": 4.4}, "plasmonic_quality_−ε1/ε2_at_633_nm": 0.52, "colour_CIELAB": {"L*": 81, "a*": 3, "b*": 5, "C*": 5}, "sunlight_absorbed_by_an_opaque_piece_percent": 33, "daylight_through_a_10_nm_film_percent": 28, "absorption_of_a_small_sphere_in_water_um2_per_um3": {"400 to 700 nm": 19, "700 to 1350 nm": 4.7}, "mean_interband_ε2_from_800_to_2500_nm": 49}, "ground_state": {"method": "r²SCAN", "program": "our DFT code", "energy_above_hull_meV_per_atom": 77, "magnetic_order": "ferromagnetic"}, "repeats": [{"of": "a metal's optical spectrum", "report": ["Where the record gives no value, any figure that this repeat has for it isn't a value either.", "Optical spectrum by independent particles, in VASP with r²SCAN, on the structure that r²SCAN relaxed in our DFT code, without local fields or spin–orbit coupling. It takes from our DFT code what the highest bands add to ε₁. The free electrons' damping isn't calculated, but taken as 0.1 eV. VASP smears the transitions by 0.19 eV, against 0.1 in our DFT code, so more of the lowest ones' absorption can show at 0.5 eV.", "The free electrons' plasma energy is 4.45 eV. The mean ε₁ first rises through zero at 7.83 eV, but with an ε₂ of 2.4 that is too damped to count as a plasmon. With such a loss a zero counts only if its width is under a fifth of its energy, and this one's width is 7.11 eV. The mean ε has no plasmon up to 24 eV.", "The transitions between bands give a mean ε₂ of 123 at 0.5 eV, 41 at 1 eV, 17 at 2 eV, 11 at 3 eV and 4.5 at 5 eV. It is already over 1 at 0.3 eV, the lowest energy that is looked at, so no onset is given.", "At 633 nm (1.96 eV) the mean ε is −8.7 + 18i, so that −ε₁/ε₂ is 0.49, and a flat surface reflects 63%, as a mean over polarisations.", "It reflects 55% at 450 nm, 59% at 550 nm and 63% at 650 nm. In daylight that is a lightness L* of 81, with a* = 2 (red is positive and green negative) and b* = 4 (yellow is positive and blue negative), for a chroma of 5.", "An opaque piece absorbs 33% of sunlight (AM1.5G), and a free film 10 nm thick would pass 28% of daylight.", "A sphere of it in water, far smaller than the wavelength, has a cross-section for absorption, in μm² for each μm³, of 19 from 400 to 700 nm and 4.6 from 700 to 1350 nm, as means over photon energy. It has no strong, clear peak between 0.5 and 5 eV, but rises to 120 by 5 eV. The sphere's plasmon needs ε₁ near −3.5 and a small ε₂.", "From 800 to 2500 nm the transitions between bands give a mean ε₂ of 51. Within that range their ε₂ is 123 at 0.5 eV, 69 at 0.75 eV, 41 at 1 eV, 29 at 1.25 eV and 21 at 1.5 eV.", "These values are from the mean of the spectra on several k-meshes, whose plasma energies are 4.4, 4.4 and 4.5 eV."]}], "notes_on_the_results": {"notes": ["The mean ε₁ first rises through zero at 7.81 eV, but with an ε₂ of 2.3 that is too damped to count as a plasmon. With such a loss a zero counts only if its width is under a fifth of its energy, and this one's width is 4.82 eV. The mean ε has no plasmon up to 24 eV.", "The mean ε₂ of the transitions between bands is already over 1 at 0.3 eV, the lowest energy that is looked at, so no onset is given.", "The absorption of a small sphere of it in water has no strong, clear peak between 0.5 and 5 eV, but rises to 122 μm² per μm³ by 5 eV. The sphere's plasmon needs ε₁ near −3.5 and a small ε₂.", "The remaining notes are on the crystal's structure and ground state.", "DFT often gives a metal weak moments that the real one lacks, so this one's may not be real."]}, "run_times": {"this_property": ["Our DFT code, r²SCAN single point with independent-particle optics (6 atoms, 11×11×11 k-mesh, 98 bands, k·p interpolation between the k-points, spin-polarised): 90 s on 4 vCPUs (AMD EPYC)."]}}